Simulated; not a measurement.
{"formula": "CoRh2Te4", "space_group": "C2/m", "property": "magnetic moments under pressure", "method": {"name": "r²SCAN, from cells of slightly less and more volume with the shape and atoms relaxed, at 0 K", "program": "dft", "known_error": "In our tests of r²SCAN on three strongly magnetic metals, the net moment's fall with pressure was within 12% of the measured one in two of them, but three times too small in YFe₂, and in 29 crystals whose d ln m/d ln V was 1 or more, another meta-GGA found no magnetic order in half, and typically differed by a factor of two in the rest."}, "notes": ["The values leave out spin–orbit coupling.", "The remaining notes are on the crystal's structure and ground state.", "r²SCAN can give a metal moments that are too large, or that the real one lacks, and can choose the wrong order.", "r²SCAN puts the magnetic metals Cr, Fe and Co too low in energy beside many of their compounds, so this crystal's energy above the hull may be too high."], "structure": {"cell": {"a": 12.915, "b": 4.039, "c": 6.971, "beta": 121.99}, "sites": [["Co", "2a", 0, 0, 0], ["Rh", "4i", 0.2529, 0, 0.2607], ["Te", "4i", 0.1279, 0, 0.4634], ["Te", "4i", 0.372, 0, 0.0374]], "relaxed_in": "r²SCAN", "starting_structure": "a calculated one from the Alexandria database"}, "values": {"log_moment_slope_with_log_volume": 1.05, "hydrostatic_bulk_modulus_GPa": 67.6}, "ground_state": {"method": "r²SCAN", "program": "dft", "energy_above_hull_meV_per_atom": 67, "magnetic_order": "antiferromagnetic"}, "notes_on_the_results": {"notes": ["With 2% less and more volume (steps of 0.02 in ln V), and the shape and atoms relaxed, in the same magnetic order, the pressure changes by +1.43 and −1.28 GPa, which is a bulk modulus of 67.6 GPa. Each 1% of volume changes a by 0.46%, b by 0.20% and c by 0.31%, and the angles too.", "The integral of the spin density's size, which is 0.35 μB per atom, changes by −2.30% when squeezed and by +1.89% when stretched, so d ln m/d ln V is 1.05."]}, "run_times": {"this_property": ["r²SCAN relaxation in a fixed cell, 7 runs (14 atoms, 288 k-points, spin-polarised): from 70 s (4 steps) to 1.9 min (3 steps) on 16 vCPUs (Intel Xeon), summing to 11 min."]}}